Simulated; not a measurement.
{"title": "Cl(g) + H* → HCl(g), at a surface Ge atom on H-covered Ge(111)", "sort": "abstraction by a radical", "process": "epitaxy on Ge from the vapour, or its doping, pretreatment or contamination", "equation": "Cl(g) + H* → HCl(g)", "surface": "H-covered Ge(111): unreconstructed. Each dangling bond bears H. The site is a surface Ge atom. In the equation, * marks a group on the surface.", "molecules": ["atomic chlorine"], "series": [{"series": "abstraction by a radical, as the reaction changes (crystal: Ge; face: (111); cover of the other sites: H; at a surface Ge atom)", "what_changes": "the reaction", "here": "Cl(g) + H* → HCl(g)"}, {"series": "abstraction by a radical, as the crystal changes (reaction: Cl(g) + H* → HCl(g); face: (111); cover of the other sites: H)", "what_changes": "the crystal", "here": "Ge, at a surface Ge atom"}, {"series": "abstraction by a radical, as the face changes (reaction: Cl(g) + H* → HCl(g); crystal: Ge; cover of the other sites: H; at a surface Ge atom)", "what_changes": "the face", "here": "(111)"}], "method": {"slab": "The slab has 8 atomic layers, and was built at the bulk's r²SCAN+rVV10 lattice constants. Its lowest two layers are held, as is the underside's ending of H. The top's reconstruction and cover were chosen, and weren't tested against others. For this record DFT relaxed all but the 27 held atoms of the slab's 90 (Ge₇₂H₁₈), in a periodic cell of 12.00 by 12.00 Å at 120° (1.25 nm²) that is 30 Å high.", "dft": "Plane-wave PAW DFT in our DFT code, with a cutoff of 510 eV (around which the plane waves fade out), a 2×2 mesh of k-points shifted from Γ by 0.5 and 0.5 of a step, Gaussian smearing of 0.02 eV and a dipole correction. Each gas is one molecule in a box, at the same cutoff. Structures were converged on r²SCAN+rVV10's own forces, to 0.03 eV/Å unless a doubt says otherwise, by our optimiser, in which a learned potential only chooses the next point. Each energy is then a single point with a search for lower electronic states, magnetic ones included. The values in HSE06-D3(BJ), rev-vdW-DF2 and RPBE are such single points on r²SCAN+rVV10's structures, and not those methods' own minima or saddles. RPBE has no dispersion term, so can put a state that dispersion binds, as it does a large adsorbed molecule, far too high.", "search": "Paths were searched with the potential PET-MAD (PET-MAD-S 1.6, learned from r²SCAN without spin), with D3(BJ) added. From 1 choice of reacting atoms it relaxed 80 poses with the bonds half made, tried to climb from 11 of them to saddles, and drove the bonds from 10 other starts, and found 10 paths, repeats included. One of the lowest paths was then tried in DFT. Each saddle has a negative curvature in DFT, and was followed down on both sides. A lower path, or another reaction altogether, may exist. Any barrier between the gas and the path's start wasn't searched for in DFT.", "zero_point_terms": "They are harmonic, from the vibrations of 6 atoms at and around the reacting bonds, with all the others held. Each is for r²SCAN+rVV10's own states, and needn't suit a method whose value is between others. "}, "known_errors": ["This sort of step missed our check against measurements. Against 3 measured activation energies for an H atom to take hydrogen from silicon or diamond, with zero-point terms added and the lowest of our mechanisms for each, r²SCAN+rVV10 was off by 0.15 eV on average (131% of their mean size), and too low in each. Most of that error is diamond's, as silicon has almost no barrier.", "In 94 random steps of this kind, a second search with two to four times the tries found a path more than 0.1 eV lower, or one with no barrier, in 6, where barriers averaged 1.0 eV. Six slower ones hadn't ended, and neither search can find a mechanism that wasn't among its routes.", "On our structures, mostly of non-metals, VASP's single points repeated 133 of r²SCAN+rVV10's barriers to 0.008 eV on average (1% of their mean size), and 159 reaction energies to 0.012 eV (1%). A finer k-mesh moved such values by under 0.01 eV on average (under 1%), and by 0.17 eV at most.", "Energies are electronic ones, extrapolated to no smearing, with no zero-point, thermal or entropy terms and no spin–orbit coupling. They hold for this slab and coverage, and the slab's size wasn't varied for this case."], "doubts": ["Some of these results are doubtful; see the notes after them."], "reacting_bonds": {"site_and_mechanism": "the radical bonds to the H atom", "bonds_to_form": ["Cl91–H89"], "bonds_to_break": ["Ge5–H89"]}, "outcome": "One saddle was found on the path.", "values": [{"quantity": "barrier", "definition": "The energy of the saddle less that of the path's start.", "eV": {"r²SCAN+rVV10": 0.39, "HSE06-D3(BJ)": 0.45, "rev-vdW-DF2": 0.34, "RPBE": 0.31}, "agreement": "The slab's 3 methods with dispersion span 0.11 eV, or 28% of r²SCAN+rVV10's value.", "zero_point_term_to_add_eV": {"r²SCAN+rVV10": -0.07}}, {"quantity": "saddle's energy from the gas", "definition": "The energy of the saddle less that of the reactants apart. It's negative where the saddle lies below the gas's level.", "eV": {"r²SCAN+rVV10": -1.24, "HSE06-D3(BJ)": -0.95, "rev-vdW-DF2": -1.54, "RPBE": -1.12}, "agreement": "The slab's 3 methods with dispersion agree on the sign, and span 0.59 eV, or 48% of r²SCAN+rVV10's value. RPBE, without dispersion, has the same sign as r²SCAN+rVV10.", "zero_point_term_to_add_eV": {"r²SCAN+rVV10": -0.04}}, {"quantity": "reverse barrier", "definition": "The energy of the saddle less that of the path's end.", "eV": {"r²SCAN+rVV10": 0.42, "HSE06-D3(BJ)": 0.54, "rev-vdW-DF2": 0.53, "RPBE": 0.73}, "agreement": "The slab's 3 methods with dispersion span 0.12 eV, or 29% of r²SCAN+rVV10's value.", "zero_point_term_to_add_eV": {"r²SCAN+rVV10": -0.04}}, {"quantity": "adsorption energy", "definition": "The energy of the path's start less that of the reactants apart. It's negative where the gas binds, before it reacts. Only places near the reacting sites were searched.", "eV": {"r²SCAN+rVV10": -1.62, "HSE06-D3(BJ)": -1.39, "rev-vdW-DF2": -1.88, "RPBE": -1.43}, "agreement": "The slab's 3 methods with dispersion agree on the sign, and span 0.49 eV, or 30% of r²SCAN+rVV10's value. RPBE, without dispersion, has the same sign as r²SCAN+rVV10.", "zero_point_term_to_add_eV": {"r²SCAN+rVV10": 0.03}}, {"quantity": "reaction energy", "definition": "The energy of the products apart less that of the reactants apart. It's negative where the step releases energy. The surface after was relaxed from this path's end, and may not be in its lowest form.", "eV": {"r²SCAN+rVV10": -1.4, "HSE06-D3(BJ)": -1.19, "rev-vdW-DF2": -1.85, "RPBE": -1.84}, "agreement": "The slab's 3 methods with dispersion agree on the sign, and span 0.66 eV, or 47% of r²SCAN+rVV10's value. RPBE, without dispersion, has the same sign as r²SCAN+rVV10.", "zero_point_term_to_add_eV": {"r²SCAN+rVV10": -0.03}}, {"quantity": "reaction energy before anything leaves", "definition": "The energy of the path's end less that of the reactants apart.", "eV": {"r²SCAN+rVV10": -1.66, "HSE06-D3(BJ)": -1.49, "rev-vdW-DF2": -2.06, "RPBE": -1.86}, "agreement": "The slab's 3 methods with dispersion agree on the sign, and span 0.57 eV, or 34% of r²SCAN+rVV10's value. RPBE, without dispersion, has the same sign as r²SCAN+rVV10.", "zero_point_term_to_add_eV": {"r²SCAN+rVV10": 0.0}}, {"quantity": "desorption energy of what leaves", "definition": "The energy of the products apart less that of the path's end. It includes the surface's relaxation afterwards, and no barrier to it was searched for.", "eV": {"r²SCAN+rVV10": 0.26, "HSE06-D3(BJ)": 0.3, "rev-vdW-DF2": 0.21, "RPBE": 0.02}, "agreement": "The slab's 3 methods with dispersion agree on the sign, and span 0.09 eV, or 35% of r²SCAN+rVV10's value.", "zero_point_term_to_add_eV": {"r²SCAN+rVV10": -0.03}}], "rate_constants": {"about": "log₁₀ of rates in s⁻¹ over one saddle at one site, by harmonic transition-state theory. Each takes its method's energies, and r²SCAN+rVV10's quantum vibrations of the atoms that the zero-point terms cover, with those under 50 cm⁻¹ raised to that. The spread is that of the methods with dispersion. It isn't the whole error, since tunnelling, other paths, anharmonic motion and the other atoms' entropy are left out. None is given where a barrier is too low for the theory, or from a molecule that the method binds by under 3kT. They haven't been checked against measurements, and aren't rates of growth or etching.", "tables": [{"of": "From the path's start over the saddle. The molecule can desorb instead, so this doesn't rank gases by how readily they react. ", "rates": [{"celsius": 300, "log10_per_second": {"r²SCAN+rVV10": 10.4, "HSE06-D3(BJ)": 9.9, "rev-vdW-DF2": 10.8, "RPBE": 11.1}, "spread_in_decades": 0.9}, {"celsius": 400, "log10_per_second": {"r²SCAN+rVV10": 10.9, "HSE06-D3(BJ)": 10.4, "rev-vdW-DF2": 11.2, "RPBE": 11.5}, "spread_in_decades": 0.8}, {"celsius": 500, "log10_per_second": {"r²SCAN+rVV10": 11.2, "HSE06-D3(BJ)": 10.9, "rev-vdW-DF2": 11.5, "RPBE": 11.7}, "spread_in_decades": 0.6}]}, {"of": "Backwards from the path's end over the saddle. The molecule can desorb instead, so this doesn't rank gases by how readily they react.", "rates": [{"celsius": 300, "log10_per_second": {"r²SCAN+rVV10": 8.7, "HSE06-D3(BJ)": 7.6, "rev-vdW-DF2": 7.8, "RPBE": null}, "spread_in_decades": 1.1}, {"celsius": 400, "log10_per_second": {"r²SCAN+rVV10": 9.2, "HSE06-D3(BJ)": 8.3, "rev-vdW-DF2": 8.4, "RPBE": null}, "spread_in_decades": 0.9}, {"celsius": 500, "log10_per_second": {"r²SCAN+rVV10": 9.6, "HSE06-D3(BJ)": 8.8, "rev-vdW-DF2": null, "RPBE": null}}]}]}, "notes": ["In the potential, 10 of the 10 paths that were found reached the product with no saddle.", "In HSE06-D3(BJ) the total moment of 4 of the states doesn't fit the number of electrons, since levels are partly filled over the k-points. A state with a gap may lie lower in that method."], "states": {"about": "All of these are r²SCAN+rVV10's, unless a key names another method. An atom's number is its place in the cell, and a bonded neighbour is any atom within about 1.3 times the sum of the covalent radii, which at a saddle can be a mere contact. Energies count from the surface before the step, with any arriving gas far away. An imaginary wavenumber is from DFT's curvature along a direction that the optimiser's model gave, so its size is a lower limit. Stiff vibrations are the harmonic ones above 1300 cm⁻¹, of the atoms around the reacting bonds alone. Bader's charges are left out where their basins were doubtful, and on a slab with covalent bonds between like atoms, where their signs can mislead. Löwdin's are on another scale, and are too positive by the electrons that their orbitals miss, as their mean shows. Atoms' moments are Hirshfeld's. A slab's gap and edges are those of the whole thin slab at its k-points, surface states and underside included, so they aren't the material's own. Those points omit Γ, so they can overstate even the slab's gap, and serve only to compare states. Where a molecule has no bound empty level, its LUMO is a state of its box. The dipole is the whole cell's, and is positive where its positive end is on top.", "in_order": [{"state": "the surface before the step", "is": "a minimum", "lengths_Å": {"Ge5–H89": 1.54}, "stiff_vibrations_per_cm": [2036], "bonded_neighbours_Å": {"Ge5": "H89 1.54, Ge14 2.44, Ge18 2.44, Ge17 2.44", "H89": "Ge5 1.54"}, "loewdin_charges_e": {"Ge5": 0.1, "H89": -0.02, "mean of all atoms": 0.03}, "gap_eV": {"r²SCAN+rVV10": 1.32, "HSE06-D3(BJ)": 1.65}, "band_edges_from_the_vacuum_eV": {"r²SCAN+rVV10": {"highest_filled": -4.62, "lowest_empty": -3.3}, "HSE06-D3(BJ)": {"highest_filled": -4.78, "lowest_empty": -3.13}}, "dipole_e_Å": 0.01}, {"state": "the arriving gas", "is": "an atom of Cl", "bonded_neighbours_Å": {"Cl91": "none"}, "loewdin_charges_e": {"Cl91": 0.01, "mean of all atoms": 0.01}, "moments_muB": {"molecule": 1.0, "Cl91": 1.0}}, {"state": "the path's start", "is": "a minimum", "energy_eV": -1.62, "lengths_Å": {"Cl91–H89": 2.84, "Ge5–H89": 1.53}, "stiff_vibrations_per_cm": [2095], "bonded_neighbours_Å": {"Ge5": "H89 1.53, Ge17 2.44, Ge14 2.45, Ge18 2.47", "H89": "Ge5 1.53", "Cl91": "Ge9 2.36"}, "loewdin_charges_e": {"Ge5": 0.14, "H89": 0.0, "Cl91": -0.4, "mean of all atoms": 0.03}, "gap_eV": {"r²SCAN+rVV10": 0.0, "HSE06-D3(BJ)": 0.0}, "dipole_e_Å": -0.45, "other_bonds_since_the_reactants": "Ge9–Cl91 formed"}, {"state": "the saddle", "is": "a saddle", "energy_eV": -1.24, "lengths_Å": {"Cl91–H89": 1.9, "Ge5–H89": 1.6}, "angles_deg": {"Ge5–H89–Cl91": 131}, "imaginary_wavenumber_per_cm": 473, "stiff_vibrations_per_cm": [1603], "bonded_neighbours_Å": {"Ge5": "H89 1.60, Ge17 2.44, Ge14 2.45, Ge18 2.46", "H89": "Ge5 1.60", "Cl91": "none"}, "loewdin_charges_e": {"Ge5": 0.07, "H89": 0.09, "Cl91": -0.55, "mean of all atoms": 0.03}, "gap_eV": {"r²SCAN+rVV10": 0.0, "HSE06-D3(BJ)": 0.0}, "dipole_e_Å": -0.86}, {"state": "the path's end", "is": "a minimum", "energy_eV": -1.66, "lengths_Å": {"Cl91–H89": 1.33, "Ge5–H89": 2.27}, "stiff_vibrations_per_cm": [2287], "bonded_neighbours_Å": {"Ge5": "Ge17 2.48, Ge14 2.49, Ge18 2.50", "H89": "Cl91 1.33", "Cl91": "H89 1.33"}, "loewdin_charges_e": {"Ge5": -0.12, "H89": 0.21, "Cl91": -0.25, "mean of all atoms": 0.03}, "gap_eV": {"r²SCAN+rVV10": 0.0, "HSE06-D3(BJ)": 0.0}, "dipole_e_Å": -0.59}, {"state": "the surface after the step", "is": "a minimum", "bonded_neighbours_Å": {"Ge5": "Ge17 2.49, Ge18 2.51, Ge14 2.51"}, "loewdin_charges_e": {"Ge5": -0.1, "mean of all atoms": 0.03}, "gap_eV": {"r²SCAN+rVV10": 0.0, "HSE06-D3(BJ)": 0.0}, "dipole_e_Å": -0.27}, {"state": "the leaving gas", "is": "a molecule of HCl", "lengths_Å": {"Cl91–H89": 1.28}, "stiff_vibrations_per_cm": [2971], "bonded_neighbours_Å": {"H89": "Cl91 1.28", "Cl91": "H89 1.28"}, "loewdin_charges_e": {"H89": 0.28, "Cl91": -0.19, "mean of all atoms": 0.05}, "homo_lumo_gap_eV": {"r²SCAN+rVV10": 7.77, "HSE06-D3(BJ)": 8.29}}]}, "structures": {"about": "Positions in Å of the reacting groups and the atoms that hold them, with the vacuum along +z. The slab is periodic in its plane, so two bonded atoms may be printed a cell apart. The minima and saddles are r²SCAN+rVV10's.", "the path's start": "Ge5 1.99 5.70 18.14; Ge9 3.78 9.13 18.54; Ge14 1.98 3.42 17.26; Ge17 0.02 6.93 17.37; Ge18 4.01 6.92 17.42; H89 1.94 5.49 19.66; Cl91 2.38 8.24 20.22", "the saddle": "Ge5 2.01 5.73 18.27; Ge9 4.03 9.22 18.19; Ge14 2.02 3.47 17.33; Ge17 0.07 6.91 17.37; Ge18 3.97 6.91 17.37; H89 2.01 6.20 19.80; Cl91 2.02 7.94 20.57", "the path's end": "Ge5 2.01 5.76 18.55; Ge9 4.01 9.20 18.11; Ge14 2.02 3.57 17.37; Ge17 0.13 6.86 17.36; Ge18 3.91 6.86 17.37; H89 2.02 6.73 20.60; Cl91 2.02 7.60 21.60"}, "notes_on_the_results": {"doubts": ["In the path's start, the saddle, the path's end and the surface after the step the total moment doesn't fit the number of electrons, since levels are partly filled. That is no true spin state of one reacting site.", "In the path's start, from which the barrier counts, the gas is bonded to Ge9 and not to the reacting site. It binds there by 1.62 eV in r²SCAN+rVV10, so much of that value may be its release, and not the reaction's own barrier."]}, "run_times": ["relaxations with the learned potential PET-MAD and D3(BJ) (90 atoms): 14 s on 8 vCPUs (Intel Xeon).", "search for the step's paths with the learned potential PET-MAD and D3(BJ) (91 atoms): 237 s on 16 vCPUs (AMD EPYC).", "r²SCAN+rVV10 relaxation in our DFT code, with the learned potential PET-MAD choosing the steps, 2 runs (89 to 90 atoms): 57 to 413 s each on 16 vCPUs (AMD EPYC).", "r²SCAN+rVV10 single point in our DFT code, with a search for lower electronic states, 5 runs (89 to 91 atoms): 137 to 453 s each on 16 vCPUs (AMD EPYC, Intel Xeon).", "r²SCAN+rVV10 relaxation of a molecule in our DFT code, with the learned potential PET-MAD choosing the steps, 2 runs (1 to 2 atoms): 30 to 79 s each on 8 vCPUs (AMD EPYC, Intel Xeon).", "r²SCAN+rVV10 single point of a molecule in our DFT code, with a search for lower electronic states, 2 runs (1 to 2 atoms): 43 to 112 s each on 8 vCPUs (AMD EPYC, Intel Xeon).", "r²SCAN+rVV10 search for saddles and their ends in our DFT code, with the learned potential PET-MAD choosing the steps (91 atoms): 4,620 s on 16 vCPUs (AMD EPYC).", "rev-vdW-DF2 single point of a molecule in our DFT code, with a search for lower electronic states, 2 runs (1 to 2 atoms): 28 to 89 s each on 8 vCPUs (AMD EPYC, Intel Xeon).", "RPBE single point of a molecule in our DFT code, with a search for lower electronic states, 2 runs (1 to 2 atoms): 18 to 29 s each on 8 vCPUs (AMD EPYC, Intel Xeon).", "HSE06-D3(BJ) single point of a molecule in our DFT code, with a search for lower electronic states, 2 runs (1 to 2 atoms): 28 to 31 s each on 8 vCPUs (AMD EPYC, Intel Xeon).", "rev-vdW-DF2 single point in our DFT code, with a search for lower electronic states (90 atoms): 99 s on 16 vCPUs (AMD EPYC).", "RPBE single point in our DFT code, with a search for lower electronic states (90 atoms): 69 s on 16 vCPUs (AMD EPYC).", "HSE06-D3(BJ) single point in our DFT code, with a search for lower electronic states (90 atoms): 29 s on one H200.", "rev-vdW-DF2 single points on 4 structures in our DFT code, with a search for lower electronic states (91 atoms): 2,352 s on 16 vCPUs (Intel Xeon).", "RPBE single points on 4 structures in our DFT code, with a search for lower electronic states (91 atoms): 2,214 s on 16 vCPUs (Intel Xeon).", "HSE06-D3(BJ) single points on 4 structures in our DFT code, with a search for lower electronic states (91 atoms): 115 s on one H100.", "r²SCAN+rVV10 force constants by finite differences in our DFT code, 5 runs (89 to 91 atoms): 369 to 1,856 s each on 16 vCPUs (AMD EPYC, Intel Xeon).", "r²SCAN+rVV10 force constants by finite differences in our DFT code, 2 runs (1 to 2 atoms): 55 to 75 s each on 8 vCPUs (AMD EPYC, Intel Xeon)."]}